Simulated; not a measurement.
{"formula": "Ba(N3)2", "space_group": "P2_1/m", "property": "surface energy and band edges", "of": {"face": "(0 0 1)", "termination": "N, with N at 0.11 Å, N at 0.19 Å and Ba at 1.15 Å beneath it as cut"}, "method": {"name": "r²SCAN on a slab, with HSE06 for the band edges that are marked so", "program": "dft", "known_error": "In our tests on ten faces, ionisation energies were on average 0.4 eV off in HSE06 and 0.8 in r²SCAN, and up to 1.1 and 1.7 too low (MgO), and seven faces' affinities 0.3 and 0.4 eV off on average, and up to 0.9 and 1.2; the surface energy is untested."}, "notes": ["The cut breaks 8.4 Ba–N (3.00 Å) bonds per nm², for the two new faces together.", "The slab is bare and stoichiometric. A learned potential (PET-OMat) chose its cut and starting positions, from which r²SCAN relaxed it, with its middle held. A reconstruction may have been missed.", "The remaining notes are on the crystal's structure and ground state.", "r²SCAN makes azides too stable beside N₂. So an azide can seem stable though the real one would release energy by giving off N₂.", "The gap in r²SCAN is typically 20 to 30% too narrow, by our tests."], "structure": {"cell": {"a": 5.451, "b": 4.389, "c": 9.632, "beta": 99.26}, "sites": [["Ba", "2e", 0.1723, 0.25, 0.2174], ["N", "2e", 0.1384, 0.25, 0.9033], ["N", "2e", 0.3506, 0.25, 0.8923], ["N", "2e", 0.5613, 0.25, 0.8838], ["N", "2e", 0.709, 0.25, 0.3342], ["N", "2e", 0.7423, 0.25, 0.4576], ["N", "2e", 0.7752, 0.25, 0.5813]], "relaxed_in": "r²SCAN", "starting_structure": "a measured one from the Crystallography Open Database", "slab": {"atoms": 42, "thickness_A": 28.5, "surface_cell": {"a": 4.39, "b": 5.45, "gamma": 90.0}}}, "values": {"surface_energy_J_per_m2": 0.18, "ionisation_energy_eV": 6.18, "electron_affinity_eV": 1.92, "ionisation_energy_hse06_eV": 6.69, "electron_affinity_hse06_eV": 1.6, "gap_at_face_eV": 4.26, "tensile_surface_stress_averaged_over_directions_N_per_m": 0.7, "outer_atoms_move_out_from_slab_middle_A": {"N": -0.07}}, "ground_state": {"method": "r²SCAN", "program": "dft", "energy_above_hull_meV_per_atom": 65, "magnetic_order": "none"}, "run_times": {"this_property": ["The learned potential PET-OMat, first guess at the structure, which DFT may not use (14 atoms): 13 s on 4 vCPUs (AMD EPYC).", "The learned potential PET-OMat, screening and relaxations of candidate slabs, 3 runs (at most 128 atoms): from 2.2 min (1 face) to 9.7 min (13 faces) on 16 vCPUs (AMD EPYC), summing to 14 min.", "r²SCAN relaxation in a fixed cell, 6 runs (cell with vacuum): from 15 s (28 atoms, 12 k-points, 9 steps) to 50 s (70 atoms, 6 k-points, 10 steps) on 16 vCPUs (AMD EPYC), summing to 3.3 min.", "r²SCAN single point, 6 runs: from 13 s (14 atoms, 60 k-points) to 31 s (42 atoms, 6 k-points, cell with vacuum) on 4 vCPUs (AMD EPYC), summing to 1.7 min.", "r²SCAN single point, 6 runs (cell with vacuum): from 13 s (42 atoms, 6 k-points) to 21 s (70 atoms, 8 k-points) on 16 vCPUs (AMD EPYC), summing to 1.8 min.", "r²SCAN single point with band energies, 3 runs (cell with vacuum): from 35 s (42 atoms, 20 k-points, bands at 33 k-points) to 1.8 min (70 atoms, 10 k-points, bands at 21 k-points) on 16 vCPUs (AMD EPYC), summing to 3.6 min.", "r²SCAN single point with band energies, 2 runs (14 atoms, bands at 1 k-point): 8 s (24 k-points) and 8 s (32 k-points) on 4 vCPUs (AMD EPYC).", "HSE06 single point with band energies (14 atoms, 24 k-points, bands at 1 k-point): 12 s on 16 vCPUs (AMD EPYC).", "HSE06 single point, 3 runs (cell with vacuum): from 2.0 min (28 atoms, 9 k-points) to 15 min (42 atoms, 6 k-points) on 16 vCPUs (AMD EPYC), summing to 31 min.", "Together these used 15 vCPU-hours.", "These runs were for 3 cuts of its faces together."]}}